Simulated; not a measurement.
{"formula": "LiLa2HO3", "space_group": "Immm", "property": "surface energy and band edges", "of": {"face": "(0 1 1)", "terminations": ["LiH, with O at 0.64 Å beneath it as cut", "O, with La at 0.68 Å beneath it as cut"]}, "method": {"name": "r²SCAN on a slab, with HSE06 for the band edges that are marked so", "program": "dft", "known_error": "In our tests on ten faces, ionisation energies were on average 0.4 eV off in HSE06 and 0.8 in r²SCAN, and up to 1.1 and 1.7 too low (MgO), and seven faces' affinities 0.3 and 0.4 eV off on average, and up to 0.9 and 1.2; the surface energy is untested."}, "notes": ["The slab's two sides differ, so its energy and stress are their means, and any pair of numbers is in the order of the terminations.", "The slab is bare and stoichiometric. A learned potential (PET-OMat) chose its cut and starting positions, from which r²SCAN relaxed it, with its middle held. A reconstruction may have been missed.", "The remaining notes are on the crystal's structure and ground state.", "The gap in r²SCAN is typically 20 to 30% too narrow, by our tests."], "values": {"mean_surface_energy_J_per_m2": 0.88, "ionisation_energy_eV": [5.26, 4.33], "electron_affinity_eV": [2.9, 1.96], "ionisation_energy_hse06_eV": [5.75, 4.81], "electron_affinity_hse06_eV": [2.62, 1.68], "mean_tensile_surface_stress_averaged_over_directions_N_per_m": -0.1, "outer_atoms_move_out_from_slab_middle_A": [{"Li": 0.06, "H": 0.35}, {"O": -0.43}]}, "structure": {"cell": {"a": 3.569, "b": 3.77, "c": 12.906}, "sites": [["Li", "2a", 0, 0, 0], ["La", "4i", 0, 0, 0.3636], ["O", "2d", 0.5, 0, 0.5], ["O", "4i", 0, 0, 0.1768], ["H", "2b", 0, 0.5, 0.5]], "relaxed_in": "r²SCAN", "starting_structure": "a calculated one from the Materials Project", "slab": {"atoms": 42, "thickness_A": 21.7, "surface_cell": {"a": 3.57, "b": 6.96, "gamma": 75.1}}}, "ground_state": {"method": "r²SCAN", "program": "dft", "energy_above_hull_meV_per_atom": 0, "magnetic_order": "none"}, "notes_on_the_results": {"notes": ["The cut breaks 16.7 La–O (2.65 Å), 8.3 La–H (2.58 Å) and 8.3 Li–O (1.89 to 2.28 Å) bonds per nm², for the two new faces together.", "Another cut of this face gives 0.87 J/m²."]}, "run_times": {"this_property": ["The learned potential PET-OMat, first guess at the structure, which DFT may not use (7 atoms): 12 s on 4 vCPUs (AMD EPYC).", "The learned potential PET-OMat, screening and relaxations of candidate slabs, 3 runs (at most 128 atoms): from 30 s (1 face) to 3.0 min (12 faces) on 16 vCPUs (AMD EPYC), summing to 4.6 min.", "r²SCAN single point, 10 runs (cell with vacuum): from 13 s (56 atoms, 4 k-points) to 44 s (84 atoms, 9 k-points) on 16 vCPUs (AMD EPYC), summing to 4.6 min.", "r²SCAN single point, 12 runs: from 8 s (7 atoms, 126 k-points) to 36 s (28 atoms, 18 k-points, cell with vacuum) on 4 vCPUs (AMD EPYC), summing to 3.3 min.", "r²SCAN relaxation in a fixed cell, 9 runs (cell with vacuum): from 8 s (21 atoms, 25 k-points, 3 steps) to 1.7 min (84 atoms, 9 k-points, 9 steps) on 16 vCPUs (AMD EPYC), summing to 6.5 min.", "r²SCAN relaxation in a fixed cell (14 atoms, 25 k-points, cell with vacuum, 5 steps): 12 s on 4 vCPUs (AMD EPYC).", "r²SCAN single point with band energies, 5 runs (cell with vacuum): from 12 s (21 atoms, 36 k-points, bands at 44 k-points) to 1.7 min (84 atoms, 9 k-points, bands at 20 k-points) on 16 vCPUs (AMD EPYC), summing to 5.5 min.", "r²SCAN single point with band energies, 2 runs (7 atoms, bands at 1 k-point): 5 s (144 k-points) and 5 s (72 k-points) on 4 vCPUs (AMD EPYC).", "HSE06 single point with band energies (7 atoms, 144 k-points, bands at 1 k-point): 10 s on 16 vCPUs (AMD EPYC).", "HSE06 single point, 5 runs (cell with vacuum): from 18 s (14 atoms, 16 k-points) to 59 s (56 atoms, 4 k-points) on 16 vCPUs (AMD EPYC), summing to 3.6 min.", "Together these used 6.9 vCPU-hours.", "These runs were for 5 cuts of its faces together."]}}